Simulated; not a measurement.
{"title": "Selective deposition: RuO₄ [ruthenium tetroxide] on a layer of the inhibitor SiMe₂(nBu)(NMe₂) [butyl(dimethylamino)dimethylsilane] on methylated amorphous SiO₂ (a model of SiOCH), with 2.8 Si–CH₃ and 1.4 OH per nm²", "layer": {"each_molecule_binds_by": "SiMe₂(nBu)(NMe₂) + H* → SiC₆H₁₅* + C₂H₇N", "molecules_in_the_full_cell": 1, "molecules_per_nm2": 0.7, "note": "The layer is taken as given here, whether or not it would form and last at a process's temperature."}, "notation": "A star marks what is bound to the surface, and an inhibitor's group is written as its formula in square brackets.", "series": [{"series": "Selective deposition: RuO₄ [ruthenium tetroxide] on a layer of SiMe₂(nBu)(NMe₂) [butyl(dimethylamino)dimethylsilane] on each surface", "what_changes": "the surface"}, {"series": "Selective deposition: each precursor on a layer of SiMe₂(nBu)(NMe₂) [butyl(dimethylamino)dimethylsilane] on methylated amorphous SiO₂ (a model of SiOCH), with 2.8 Si–CH₃ and 1.4 OH per nm²", "what_changes": "the precursor"}, {"series": "Selective deposition: RuO₄ [ruthenium tetroxide] on a layer of each inhibitor on methylated amorphous SiO₂ (a model of SiOCH), with 2.8 Si–CH₃ and 1.4 OH per nm²", "what_changes": "the inhibitor"}], "method": {"slab": "The slab was cut from a glass that the learned potential PET-MAD-S 1.6 quenched from the melt, and that r²SCAN+rVV10 relaxed to zero stress. Its lower part is held, and the cut bonds there are capped with H or OH. That potential chose which silanols to condense, and CH₃ then took the place of four of the six OH that were left. One OH lies in the open, and the other is sheltered, on a Si that also bears a CH₃. r²SCAN+rVV10 relaxed that, and found none of a learned potential's annealed forms lower. Learned potentials proposed the layer's packing. For this record DFT relaxed all but the 34 held atoms of the slab's 130 (Si₃₀C₁₀H₃₄O₅₆), in a periodic cell of 12.05 by 12.04 Å at 91° (1.45 nm²) that is 27.5 Å high.", "dft": "Plane-wave PAW DFT, with a cutoff of 540 eV (around which the plane waves fade out), the Γ point alone, Gaussian smearing of 0.01 eV and a dipole correction. Each gas is one molecule in a box, at the same cutoff. Structures were converged on r²SCAN+rVV10's own forces, to 0.05 eV/Å, or at worst 0.1, unless a doubt says otherwise, by our optimiser, in which a learned potential only chooses the next point. Each energy is then a single point with a search for lower electronic states, magnetic ones included. The values in HSE06-D3(BJ), optB88-vdW and rev-vdW-DF2 are such single points on r²SCAN+rVV10's structures, and not those methods' own minima or saddles.", "search": "The structures were proposed by the potential PET-MAD (PET-MAD-S 1.6, learned from r²SCAN without spin), with D3(BJ) added. For binding, the whole precursor was dropped on the layer from up to 32 starts, and the lowest were briefly annealed with the layer. A reaction's own start counts as bound too, unless the potential's way in to it has a hump that would hinder it. A lower start behind such a hump is noted, or listed as a reaction if it binds by over 1.8 eV. Each search's energies count from the lowest, in DFT, of a few forms of the layer alone, among them any lower one that it had itself made. These reactions were searched, unless a note says otherwise: the sort that is fastest on the clean face and up to two others, at the roomiest places that the layer leaves, and the likeliest of a few sorts of attack on the inhibitor. For each, the precursor was lowered into the layer from up to 32 starts, held with its bonds half made, and annealed. The lowest structures were climbed to saddles, or scanned along those bonds. Where the top was low, the precursor was also drawn back out by stages, to look for a higher point on its way in. DFT then converged the best path's top and its products, but didn't follow the path between them. A saddle has a negative curvature in DFT along the reacting bonds, and may have soft unstable motions besides. Where none was reached, the top is a structure that springs held, without the springs' energy, which can lie above or below the true saddle. Where the way in has a top too, the values are for the one whose free energy at 500 K is estimated to be higher, and each rate takes whichever is higher by its own method and temperature. A second learned potential also annealed some of the best structures, and its structure is used where DFT found that clearly lower. A lower pose or path, or another reaction altogether, may exist.", "states": "All of these are r²SCAN+rVV10's, unless a key names another method. An atom's number is its place in the cell, and a bonded neighbour is any atom within about 1.3 times the sum of the covalent radii, which at a saddle can be a mere contact. Energies count from the surface before the step, with any arriving gas far away. Atoms' moments are Hirshfeld's. A slab's gap and edges are those of the whole thin slab at its k-points, surface states and underside included, so they aren't the material's own. The dipole is the whole cell's, and is positive where its positive end is on top. The room above a site is the mean distance to the inhibitors' nearest heavy atom from points 1.5, 3 and 4.5 Å above it, each counted up to 6 Å. Positions are those of the precursor and the atoms that hold it, with the vacuum along +z.", "rates": "Rates are by transition-state theory, from each named method's energies on r²SCAN+rVV10's structures, with a value for each temperature. The spread is the range of the methods' logarithms. rev-vdW-DF2 and optB88-vdW are close kin, so their agreement shows little. Gases are ideal, with their translation, rigid rotation, symmetry number and spin. Calculated vibrations are r²SCAN+rVV10's harmonic ones, of the whole molecule and of the surface's light atoms that it engages. A small imaginary one counts as real, and any under 50 cm⁻¹ is raised to that. Vibrations from the clean face are r²SCAN+rVV10's harmonic ones for the same sort of state without the inhibitor, so they leave out any entropy that crowding takes. Estimated vibrations come from a rule of ours, which turns a gas's rigid motions into soft vibrations and is fitted to calculated ones, so their prefactors are only typical ones. On 919 calculated states, most of them outside that fit, it misses the free energy's thermal part by 12% on average (about 13-fold in a rate at 280 °C), and by far more with bulky ligands, so it's shifted to match a like calculated state where there is one. Every site is taken to cover 0.2 nm², to match the calculated one, to ignore its neighbours and to trap each molecule that strikes it while it's empty. Desorption follows from that by detailed balance. “At once” marks a constant over kT/h, about 10¹³ s⁻¹, where this theory fails and no spread is given. A reaction's rate is how fast an unreacted site is converted for good, if that were its only reaction. A product can fall back until its by-product leaves, or until a further step uses it up, which is assumed to take a second. Only the time that a site spends unreacted is counted, so a rate can exceed that step's. The rate includes the wait for a molecule, so it can't exceed the collisions, and methods that all reach that limit may still differ on the barrier. Tunnelling, other conformers and a weakly bound molecule's free gliding are left out, so the spread isn't the whole error. These are single steps on an ideal face, and not rates of growth."}, "known_errors": ["This method's transition states missed our check against measurements: r²SCAN+rVV10 put 18 of 19, mostly of small molecules on silicon and metals, lower against the gas than experiments do, and was off by 0.38 eV on average (76% of their mean size, or 3.7 decades in a rate at 250 °C), and rev-vdW-DF2 by 0.30 eV (59%). A second check judged r²SCAN+rVV10's mean errors by pass marks that we fixed beforehand. Its measurements are mostly of small molecules, and its desorptions mostly of weakly bound ones, near 200 K. The 55 free-energy barriers to desorption from metals were 22% off, mostly too high, which passes, but is no better than guessing one value for all (rev-vdW-DF2 was 30% off, mostly too low, and misses). Without Au and Ag r²SCAN+rVV10's error is 32%, which would miss. The 31 on bare oxides and graphite were 18% off, which passes (rev-vdW-DF2 was 29% off, and misses). The 20 prefactors of desorption were 1.5 decades off, mostly too high, which only just passes, but is no better than guessing one value for all. The 16 free-energy barriers to a first reaction on metals were 26% off, mostly too low, which misses (rev-vdW-DF2 was 26% off, mostly too low, and misses). The 14 free-energy barriers to a layer's decomposition on metals were 51% off, mostly too high, which misses, and is no better than guessing one value for all (rev-vdW-DF2 was 50% off, and misses). The worst was four times too high, in a perfect layer that left its fragments no free site, and 3 more layers gave no value. The 10 chances that a precursor reacts at a collision were 4.2 decades off, too high in 8, which misses, and is no better than guessing one value for all (rev-vdW-DF2 was 4.0 decades off, too high in 8, and misses). About half of those references are our estimates from the dose that saturates a face, whereas the calculation is for its best site. The 12 chances that H₂ or CH₄ reacts at a collision with a metal were 1.6 decades off, too high in 12, which passes (rev-vdW-DF2 was 1.0 decades off, too high in 10, and passes). The 43 full layers' densities were 27% off, which misses. On metals the outcome was right for 42 of 43 molecules that react on heating, and 18 of 27 that leave whole, which misses. Another 5 of its slowest cases hadn't ended. No rate was checked for a precursor of Mo, Ru or Hf, on a native oxide, or for any precursor on a layer.", "The layer is one packing in a small periodic cell, on an ideal slab, and a missing molecule repeats in every cell. A real layer has a range of gaps, and boundaries and dirt, and can spread aside to make room. A co-reactant can also change it, as by hydrolysing a silane's remaining ligands. So these numbers don't say whether a real film grows. No barrier in a layer has been checked against a measurement.", "Forty cases on layers were searched again, from another seed and with twice the effort. In r²SCAN+rVV10, 76 bound states moved by 0.06 eV on average (5% of the binding), and three were lower by 0.2 to 0.9 eV. 126 reactions' tops moved by 0.15 eV (13% of their mean distance from the gas's level): 12 were lower by 0.2 to 1.3 eV, and 14 higher by 0.2 to 1.0. So the fastest rate at 250 °C moved over a hundredfold on 17 of 75 faces. Both searches share their potentials and their rules for sites, and can miss the same path.", "Outside the rates, energies are electronic ones, extrapolated to no smearing, with no zero-point, thermal or entropy terms and no spin–orbit coupling. They hold for this slab and coverage, and the slab's size wasn't varied for this case.", "These are calculated steps on ideal slabs, and no forecast of whether or where a film grows, even where the methods agree. A rule that we built on such steps called 22 of 50 published cases of selective deposition rightly (44%), where always saying “no selectivity” gets 25.", "The SiOCH slab may not be in its lowest form. "], "doubts": ["This is one patch of 1.5 nm² of one glass, whose sites differ from each other and from other patches'. It has strained small rings, and hollows about 5 Å deep. Its methyls are all on top, where a real low-k film also has them inside, and often pores."], "on_the_full_layer": {"the_layer_alone": {"room_above_the_roomiest_site_Å": 5.3, "gap_eV": {"r²SCAN+rVV10": 5.35, "HSE06-D3(BJ)": 6.21}, "band_edges_from_the_vacuum_eV": {"r²SCAN+rVV10": {"highest_filled": -6.58, "lowest_empty": -1.23}, "HSE06-D3(BJ)": {"highest_filled": -7.21, "lowest_empty": -1.0}}, "dipole_e_Å": 0.0}, "binding": {"value": {"quantity": "adsorption energy of the whole precursor, which is negative where it binds", "eV": {"r²SCAN+rVV10": -0.52, "HSE06-D3(BJ)": -0.51, "optB88-vdW": -0.55, "rev-vdW-DF2": -0.35}, "agreement": "The slab's 4 methods with dispersion agree on the sign, and span 0.20 eV, or 38% of r²SCAN+rVV10's value."}, "held_by": "no bond or hydrogen bond, going by distances", "shortest_distances_Å": {"its Ru to the face's O": 3.21}, "height_of_its_Ru_above_the_undisturbed_layer's_highest_heavy_atom_Å": -1.6, "bader_charge_of_the_bound_molecule_e": -0.04}, "reactions": [{"sort": "addition of the face's C–H to two of its oxo ligands", "equation": "C–H* + RuO₄ → C–(RuO₄·H)*", "outcome": "DFT converged a saddle, which in the learned potential leads from the whole precursor to the products. On the way in between the inhibitors, the potential found no hump that lay above both its own top of the reaction and a level 1.1 eV under the gas.", "values": [{"quantity": "energy of the saddle, from the layer and the gas apart", "eV": {"r²SCAN+rVV10": 0.87, "HSE06-D3(BJ)": 0.8, "optB88-vdW": 0.82, "rev-vdW-DF2": 0.91}, "agreement": "The slab's 4 methods with dispersion agree on the sign, and span 0.11 eV, or 13% of r²SCAN+rVV10's value."}, {"quantity": "barrier, from the bound precursor to the saddle", "eV": {"r²SCAN+rVV10": 1.39, "HSE06-D3(BJ)": 1.31, "optB88-vdW": 1.37, "rev-vdW-DF2": 1.26}, "agreement": "The slab's 4 methods with dispersion span 0.13 eV, or 9% of r²SCAN+rVV10's value."}, {"quantity": "that top less the same reaction's on the clean face, each from its own reactants apart, in its own cell and at its own best site, which needn't be the same one", "eV": {"r²SCAN+rVV10": 0.09, "HSE06-D3(BJ)": 0.2, "optB88-vdW": 0.13, "rev-vdW-DF2": 0.08}, "agreement": "The slab's 4 methods with dispersion agree on the sign, and span 0.12 eV, about a value near zero."}, {"quantity": "reaction energy with all the products on the surface, from the layer and the gas apart", "eV": {"r²SCAN+rVV10": -0.81, "HSE06-D3(BJ)": -1.56, "optB88-vdW": -0.65, "rev-vdW-DF2": -0.52}, "agreement": "The slab's 4 methods with dispersion agree on the sign, and span 1.04 eV, or 128% of r²SCAN+rVV10's value."}], "states": [{"state": "the reaction's top", "energy_eV": 0.87, "lengths_Å": {"H93–O134": 1.14, "O132–C90": 2.31, "C90–H93": 1.45}, "height_of_its_Ru_above_the_undisturbed_layer's_highest_heavy_atom_Å": 0.2, "bonded_neighbours_Å": {"C90": "H92 1.08, H91 1.10, Si79 1.84", "H93": "O134 1.14", "O132": "Ru131 1.72", "O134": "H93 1.14, Ru131 1.78"}, "bader_charges_e": {"C90": -0.86, "H93": 0.43, "O132": -0.62, "O134": -0.81}, "gap_eV": {"r²SCAN+rVV10": 1.51, "HSE06-D3(BJ)": 2.53}, "dipole_e_Å": -0.27}, {"state": "the products on the surface", "energy_eV": -0.81, "lengths_Å": {"H93–O134": 0.97, "O132–C90": 1.43, "C90–H93": 2.31}, "height_of_its_Ru_above_the_undisturbed_layer's_highest_heavy_atom_Å": 0.0, "bonded_neighbours_Å": {"C90": "H91 1.10, H92 1.10, O132 1.43, Si79 1.88", "H93": "O134 0.97", "O132": "C90 1.43, Ru131 1.88", "O134": "H93 0.97, Ru131 1.88"}, "bader_charges_e": {"C90": -0.23, "H93": 0.58, "O132": -0.93, "O134": -0.99}, "gap_eV": {"r²SCAN+rVV10": 1.59, "HSE06-D3(BJ)": 3.02}, "dipole_e_Å": -0.48}]}, {"sort": "an attack at a C–H bond of the inhibitor's, whose carbon is bonded to C", "equation": "[C₆H₁₄Si]H* + RuO₄ → [C₆H₁₄Si]ORuO₂(OH)*"}], "not_searched": ["The clean face's reaction O–H* + RuO₄ → O–RuO₃(OH)* wasn't searched here."], "rates": {"celsius": [150, 250, 350], "gas_pressure_Pa": 10, "log10_collisions_with_a_site_per_second": [4.3, 4.3, 4.2], "the_whole_molecule": {"vibrations": "estimated", "entropy_of_adsorption_J_per_mol_K_at_250_C_and_1_bar": -141, "desorption": {"log10_prefactor_per_second_at_250_C": 15.4, "arrhenius_activation_energy_eV_at_250_C": {"r²SCAN+rVV10": 0.4, "optB88-vdW": 0.44, "HSE06-D3(BJ)": 0.4}, "log10_rate_constant_per_second": {"r²SCAN+rVV10": [10.6, 11.5, 12.1], "rev-vdW-DF2": [12.5, "at once", "at once"], "optB88-vdW": [10.1, 11.2, 11.8], "HSE06-D3(BJ)": [10.6, 11.5, 12.1], "spread": [2.4, null, null]}}, "log10_share_of_sites_taken_if_it_did_not_react": {"r²SCAN+rVV10": [-6.3, -7.3, -7.9], "rev-vdW-DF2": [-8.2, -8.9, -9.2], "optB88-vdW": [-5.8, -6.9, -7.6], "HSE06-D3(BJ)": [-6.3, -7.3, -7.9], "spread": [2.4, 2.0, 1.6]}}, "reactions": [{"equation": "C–H* + RuO₄ → C–(RuO₄·H)*", "note": "By r²SCAN+rVV10 at 350 °C its product mostly falls back, so its rate rests on the assumed further step, and would be higher if that is quicker.", "vibrations": "calculated and from the clean face and estimated", "over_its_transition_state_from_the_bound_molecule": {"log10_prefactor_per_second_at_250_C": 11.8, "log10_rate_constant_per_second": {"r²SCAN+rVV10": [-3.2, -0.4, 1.6], "rev-vdW-DF2": [-1.7, 0.9, 2.6], "optB88-vdW": [-3.0, -0.2, 1.8], "HSE06-D3(BJ)": [-2.4, 0.4, 2.2], "spread": [1.5, 1.3, 1.0]}}, "log10_rate_per_site_per_second_if_it_were_the_only_reaction": {"r²SCAN+rVV10": [-9.5, -7.6, -7.3], "rev-vdW-DF2": [-10.0, -9.1, -9.6], "optB88-vdW": [-8.9, -7.9, -8.6], "HSE06-D3(BJ)": [-8.6, -6.9, -5.7], "spread": [1.4, 2.2, 3.9]}}, {"equation": "[C₆H₁₄Si]H* + RuO₄ → [C₆H₁₄Si]ORuO₂(OH)*, where the inhibitor's group is in square brackets", "vibrations": "calculated and estimated", "over_its_transition_state_from_the_bound_molecule": {"log10_prefactor_per_second_at_250_C": 12.6, "arrhenius_activation_energy_eV_at_250_C": {"r²SCAN+rVV10": 0.99, "rev-vdW-DF2": 0.83, "optB88-vdW": 0.96, "HSE06-D3(BJ)": 0.9}, "log10_rate_constant_per_second": {"r²SCAN+rVV10": [0.9, 3.1, 4.6], "rev-vdW-DF2": [2.7, 4.6, 5.9], "optB88-vdW": [1.2, 3.4, 4.9], "HSE06-D3(BJ)": [1.9, 4.0, 5.3], "spread": [1.8, 1.5, 1.3]}}, "log10_reverse_rate_constant_per_second": {"r²SCAN+rVV10": [-6.7, -2.7, 0.0], "rev-vdW-DF2": [-3.2, 0.1, 2.4], "optB88-vdW": [-3.9, -0.4, 1.9], "HSE06-D3(BJ)": [-14.4, -9.0, -5.3], "spread": [11.2, 9.1, 7.7]}, "log10_chance_that_a_colliding_molecule_reacts_before_it_leaves": {"r²SCAN+rVV10": [-9.7, -8.4, -7.8], "rev-vdW-DF2": [-9.9, -8.9, -10.0], "optB88-vdW": [-8.9, -7.9, -8.9], "HSE06-D3(BJ)": [-8.7, -7.6, -6.8], "spread": [1.2, 1.3, 3.2]}, "log10_rate_per_site_per_second_if_it_were_the_only_reaction": {"r²SCAN+rVV10": [-5.4, -4.2, -3.6], "rev-vdW-DF2": [-5.6, -4.7, -5.8], "optB88-vdW": [-4.6, -3.7, -4.7], "HSE06-D3(BJ)": [-4.4, -3.3, -2.6], "spread": [1.2, 1.4, 3.2]}}]}}, "run_times": ["annealing of the layer with the learned potential PET-MAD and D3(BJ) (130 atoms): 355 s on 16 vCPUs (Intel Xeon).", "search for the precursor's poses on the layer with the learned potential PET-MAD and D3(BJ) (135 atoms): 593 s on 16 vCPUs (Intel Xeon).", "search for the precursor's reaction in the layer with the learned potential PET-MAD and D3(BJ), 2 runs (135 atoms): 1,655 to 2,415 s each on 16 vCPUs (AMD EPYC).", "r²SCAN+rVV10 relaxation of a molecule in the DFT code, with the learned potential PET-MAD choosing the steps (5 atoms): 27 s on 8 vCPUs (AMD EPYC).", "r²SCAN+rVV10 single point of a molecule in the DFT code, with a search for lower electronic states (5 atoms): 35 s on 8 vCPUs (AMD EPYC).", "r²SCAN+rVV10 relaxation, with the learned potential PET-MAD choosing the steps, 7 runs (130 to 135 atoms): 19 to 130 s each on 16 vCPUs (AMD EPYC, Intel Xeon).", "anneals by molecular dynamics, and relaxations with a learned potential, and not DFT, 3 runs (135 atoms): 157 to 234 s each on one shared H100.", "r²SCAN+rVV10 single point, with a search for lower electronic states, 6 runs (130 to 135 atoms): 51 to 168 s each on 16 vCPUs (AMD EPYC).", "r²SCAN+rVV10 search for a saddle in the DFT code, with the learned potential PET-MAD choosing the steps, 2 runs (135 atoms): 112 to 339 s each on 16 vCPUs (AMD EPYC, Intel Xeon).", "rev-vdW-DF2 single point, with a search for lower electronic states (130 atoms): 30 s on 16 vCPUs (AMD EPYC).", "optB88-vdW single point, with a search for lower electronic states (130 atoms): 59 s on 16 vCPUs (Intel Xeon).", "HSE06-D3(BJ) single point, with a search for lower electronic states (130 atoms): 187 s on 16 vCPUs (AMD EPYC).", "rev-vdW-DF2 single point of a molecule in the DFT code, with a search for lower electronic states (5 atoms): 14 s on 8 vCPUs (AMD EPYC).", "optB88-vdW single point of a molecule in the DFT code, with a search for lower electronic states (5 atoms): 13 s on 8 vCPUs (AMD EPYC).", "HSE06-D3(BJ) single point of a molecule in the DFT code, with a search for lower electronic states (5 atoms): 16 s on 8 vCPUs (AMD EPYC).", "rev-vdW-DF2 single points on 5 structures in the DFT code, with a search for lower electronic states (135 atoms): 391 s on 16 vCPUs (AMD EPYC).", "optB88-vdW single points on 5 structures in the DFT code, with a search for lower electronic states (135 atoms): 324 s on 16 vCPUs (AMD EPYC).", "HSE06-D3(BJ) single points on 5 structures in the DFT code, with a search for lower electronic states (135 atoms): 2,785 s on 16 vCPUs (AMD EPYC).", "r²SCAN+rVV10 force constants by finite differences in the DFT code, 4 runs (130 to 135 atoms): 167 to 1,101 s each on 16 vCPUs (AMD EPYC, Intel Xeon).", "r²SCAN+rVV10 force constants by finite differences in the DFT code (5 atoms): 96 s on 8 vCPUs (AMD EPYC)."]}